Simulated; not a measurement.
{"formula": "FeGe(OH)6", "space_group": "P-1", "property": "the elastic constants, and the bulk, shear and Young's moduli", "method": {"name": "small strains, starting from the crystal as relaxed in LDA", "program": "our DFT code", "run_in": "LDA", "as_run": ["Our DFT code strained the relaxed crystal, in LDA."], "by_quantity": ["elastic constant C₁₁, elastic constant C₁₂, elastic constant C₁₃, elastic constant C₃₃, elastic constant C₄₄, elastic constant C₆₆: LDA; in the model cell's axes, which needn't be the real crystal's"], "in_general": "The cell is strained slightly along each independent direction, its atoms are relaxed, and the elastic constants are read from the stresses, in the ground state's own method and magnetic order. The moduli are Hill's means for a dense polycrystal at 0 K. They say how a perfect crystal gives at first, and nothing of when it yields or breaks. Our DFT code, VASP or ABINIT gives the forces and stresses, and our own scripts fit the constants to them. Outside our DFT code they also relax the atoms, and they correct VASP's stress for its cutoff.", "caveats": ["The ground state's runs didn't search the filling of the open d or f shell, so a state of lower energy, perhaps with a gap, may have been missed.", "The real crystal is in P4₂/n, with its H disordered. This is an ordered model of it."]}, "notes": ["Our DFT code strained the relaxed crystal, in LDA."], "values": {"bulk_modulus_in_GPa": 113, "shear_modulus_in_GPa": 63, "Young's_modulus_in_GPa": 160}, "structure": {"cell": {"a": 7.264, "b": 7.335, "c": 7.343, "alpha": 90.08, "beta": 90.08, "gamma": 90.2}, "sites": [["Fe", "1a", 0, 0, 0], ["Fe", "1e", 0.5, 0.5, 0], ["Fe", "1f", 0.5, 0, 0.5], ["Fe", "1g", 0, 0.5, 0.5], ["Ge", "1b", 0, 0, 0.5], ["Ge", "1c", 0, 0.5, 0], ["Ge", "1d", 0.5, 0, 0], ["Ge", "1h", 0.5, 0.5, 0.5], ["O", "2i", 0.065, 0.4233, 0.7645], ["O", "2i", 0.077, 0.0766, 0.7356], ["O", "2i", 0.0925, 0.7372, 0.9364], ["O", "2i", 0.0926, 0.7631, 0.5564], ["O", "2i", 0.2346, 0.0706, 0.4144], ["O", "2i", 0.2373, 0.4292, 0.0813], ["O", "2i", 0.2637, 0.0849, 0.0671], ["O", "2i", 0.2642, 0.4179, 0.4263], ["O", "2i", 0.4074, 0.558, 0.7367], ["O", "2i", 0.4085, 0.939, 0.7622], ["O", "2i", 0.424, 0.7656, 0.0767], ["O", "2i", 0.433, 0.7372, 0.4259], ["H", "2i", 0.0726, 0.2829, 0.7563], ["H", "2i", 0.1007, 0.742, 0.7993], ["H", "2i", 0.209, 0.0296, 0.7453], ["H", "2i", 0.2226, 0.7585, 0.5058], ["H", "2i", 0.2418, 0.0645, 0.2746], ["H", "2i", 0.243, 0.436, 0.2219], ["H", "2i", 0.2573, 0.2261, 0.0625], ["H", "2i", 0.2577, 0.278, 0.4337], ["H", "2i", 0.278, 0.5065, 0.7408], ["H", "2i", 0.2911, 0.7551, 0.0305], ["H", "2i", 0.3998, 0.8018, 0.7571], ["H", "2i", 0.4268, 0.7426, 0.2867]], "relaxed_in": "LDA", "starting_structure": "one from the Crystallography Open Database (Ross et al., American Mineralogist, 1988), to which we added H by geometry"}, "notes_on_the_results": {"notes": ["Elastic constants in GPa (atoms relaxed under strains of about 2%, x along a and y in the plane of a and b): C₁₁ = 209, C₁₂ = 59.3, C₁₃ = 59.2, C₂₂ = 235, C₂₃ = 54.2, C₃₃ = 233, C₄₄ = 46.9, C₅₅ = 55.9, C₆₆ = 56.1, C₁₄ = 0.1, C₁₅ = −0.5, C₁₆ = −0.1, C₂₄ = 8.1, C₂₅ = −0.7, C₂₆ = 0.4, C₃₄ = −6.9, C₃₅ = 0.2, C₃₆ = 1.4, C₄₅ = 0.2, C₄₆ = 0.3, C₅₆ = −0.2.", "A polycrystal, by Hill's mean: bulk modulus 113 GPa, shear modulus 63.4 GPa, Young's modulus 160 GPa, Poisson's ratio 0.26."]}, "run_times": {"this_calculation": ["Our DFT code, LDA relaxation in a fixed cell for the elastic constants, 13 runs (56 atoms, 252 k-points, spin-polarised): from 12 min to 26 min (both of those: 6 steps) on 16 vCPUs, summing to 4.0 h."]}}